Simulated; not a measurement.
{"material": "amorphous SiO₂/largely crystalline HfO₂ with an oxide layer of Tl, at 10.9×10¹⁴ cations/cm²", "family": "thinner and thicker dipole layers between amorphous silica and largely crystalline hafnia", "design": {"dopant": "Tl", "codopant": null, "share": 50, "cations": 12}, "added_cations_1e14_per_cm2": {"Tl": 10.88}, "method": "Learned potentials made this structure. NEP89 quenched the two films, and PET-MAD relaxed them, and then, with every mass set to 25 u, melted the middle of the stack at 5000 K, held it at 3200 K for 4.5 ps, cooled it to 1400 K in 9 ps and then to 100 K, and relaxed it. r²SCAN at 500 eV (PAW, Γ point, dipole correction) then relaxed it for up to 12 steps, towards 0.12 eV/Å. Atoms tagged 0 stayed where the potentials put them, and those tagged 2 moved as one body. The undoped stacks' and crystalline oxides' values were calculated beforehand in the DFT code, with the same PAW files. A threshold shift is the vacuum step of a blank, which is the same stack with a layer of HfO₂, less this stack's. The blank's layer has as many cations as this one. What HSE06 adds to the blank is taken from a blank with eight. No cell was tested for whether bonds still join the silica to the hafnia.", "check_against_measurements": "At this dose the method failed its check. With La, Al and Y, mean shifts from the blank were 0.37 V off, where predicting no shift gives 0.29, though the three came out in the measured order. From the stack with no layer, which wasn't the check's zero, they were 0.20 V off. The measured values were interpolated or scaled from other doses, and the other elements and quantities are unchecked at this one. No measured shift was compared for Tl.", "limits": "There is no silicon channel, gate metal or fixed charge, and the layer was put at the interface by hand. The potentials have no explicit long-range electrostatics. PET-MAD's energies favour large dipoles more than r²SCAN's do, so it probably exaggerates differences between layers. The slab's free faces can set its gap. The melt's height is fixed by an assumed volume for each oxide, which the added thickness mostly repeats.", "note": "This is one small glass. Its step scatters from glass to glass by 0.6 to 1.2 V, depending on the layer, so only the mean of many is a prediction. A state's shares are as the DFT code divides it among the atoms, and another division would give other shares.", "zero_of_the_shifts": "The blank only adds HfO₂ to HfO₂, which should shift nothing, yet its vacuum step lies 0.41 ± 0.05 V from that of the stack with no layer, for an unknown cause. So the zero of these shifts is unsure by about that much, and those from the blank were mostly more negative than the measured ones.", "threshold_shift_of_all_cells_V": {"mean": -1.462, "standard_error": 0.076, "cells": 119, "mean_from_the_stack_with_no_layer": -1.042}, "r2SCAN": {"vacuum_step_hafnia_less_silica_eV": -0.008, "slab_gap_eV": 2.508, "highest_filled_state_shares": {"O": 0.54, "Si": 0.0, "Hf": 0.04, "Tl": 0.42}, "lowest_empty_state_shares": {"O": 0.25, "Si": 0.01, "Hf": 0.01, "Tl": 0.73}, "threshold_shift_V": -1.823, "largest_force_left_eV_per_angstrom": 0.079, "dopants": {"Tl": {"effective_coordination_number": 2.74, "oxygen_bond_angstrom": 2.549, "share_of_its_oxygens_on_Si": 0.33, "share_of_its_oxygens_on_Hf": 0.67}}, "Si_O_Si_bridges": 46, "oxygens_on_one_Si": 4, "O_O_bonds": 0}, "structure_from_the_learned_potentials": {"cell_angstrom": [10.5, 10.5, 31.0], "elements": "O Si O Si O O O Si Si Si Si O O O O O O O Si O O O O O O O O Si Si O O O Si Si Si Si O O O O O Si O Si Si O O Si O O O Si Si Si O O Si O O O O O O O O O O Si Si O O Si O O O Hf Hf O O O O Hf Hf O O Hf O O O Hf Hf O Hf O O O O O O Hf Hf Hf O Hf Hf O O O O O O O O O Hf Hf Hf O O O O Hf Hf O O O Hf O O Hf O Hf Hf O Hf O O O O Hf O O O O Tl Tl Tl O Tl O Tl Tl Tl Tl O O O Tl Tl O Tl Tl", "tags": "000111001000100001110011001000101100001100001110000111111100111110111110122111221122221221111121112222111211111111122221222222111121212122122222111111111111111111", "positions_angstrom": [[5.39, 8.342, 6.064], [2.246, 3.444, 6.148], [2.34, 6.485, 8.132], [2.489, 9.083, 11.648], [9.119, 5.134, 10.9], [6.28, 9.387, 12.891], [1.194, 2.421, 5.43], [0.856, 8.887, 6.647], [8.942, 4.05, 9.71], [4.861, 2.137, 6.763], [2.404, 6.354, 6.503], [0.125, 1.775, 7.756], [9.662, 9.476, 10.566], [1.341, 10.381, 6.209], [5.27, 7.155, 8.38], [6.27, 3.005, 6.775], [5.158, 4.375, 8.623], [3.491, 3.687, 10.396], [1.715, 1.417, 11.446], [5.581, 6.822, 12.825], [3.773, 2.955, 5.856], [7.704, 4.504, 8.658], [7.225, 0.22, 14.926], [3.654, 4.902, 12.763], [3.962, 6.274, 6.134], [1.108, 8.76, 8.244], [2.498, 8.175, 10.314], [6.443, 4.4, 7.627], [5.823, 9.786, 6.678], [7.312, 9.922, 6.089], [7.335, 0.223, 10.362], [1.628, 7.661, 5.908], [4.759, 5.684, 13.754], [7.184, 1.729, 10.911], [0.986, 2.712, 8.736], [5.941, 8.342, 9.235], [6.418, 5.698, 6.635], [5.719, 9.681, 8.307], [2.756, 0.176, 11.451], [8.934, 9.896, 13.059], [4.353, 1.982, 8.314], [0.433, 1.247, 6.252], [5.031, 0.62, 6.204], [8.786, 10.09, 6.642], [10.178, 9.905, 12.029], [5.259, 8.418, 10.676], [3.662, 8.601, 12.664], [1.553, 7.498, 9.146], [9.752, 8.802, 6.379], [9.444, 0.815, 5.79], [1.853, 4.984, 5.813], [2.701, 4.12, 11.746], [0.041, 5.921, 11.307], [5.236, 8.295, 12.28], [0.267, 0.937, 12.021], [2.24, 2.651, 12.369], [7.418, 10.489, 13.372], [5.79, 2.447, 10.497], [0.121, 3.906, 9.383], [8.699, 10.322, 8.257], [7.556, 8.257, 9.479], [5.844, 4.571, 14.177], [3.969, 6.446, 14.912], [0.345, 6.806, 9.953], [1.588, 1.813, 9.905], [2.088, 3.343, 7.747], [1.377, 4.96, 11.453], [8.344, 9.669, 9.657], [4.669, 3.092, 9.477], [8.419, 2.648, 10.386], [7.222, 1.432, 12.535], [5.295, 6.881, 6.778], [9.788, 2.464, 16.368], [7.744, 0.498, 25.565], [7.416, 9.248, 23.752], [4.696, 5.78, 21.37], [7.352, 0.334, 20.092], [5.895, 5.38, 19.767], [10.185, 0.503, 25.514], [4.888, 9.255, 23.556], [3.596, 0.495, 21.588], [2.11, 4.0, 20.15], [1.054, 3.998, 24.041], [2.493, 3.997, 25.567], [4.935, 7.503, 25.514], [8.89, 5.748, 25.141], [1.413, 3.684, 18.15], [7.744, 3.998, 25.569], [2.167, 2.248, 23.753], [9.905, 2.387, 21.509], [7.375, 4.133, 20.388], [9.076, 3.145, 19.583], [10.346, 2.182, 18.245], [0.762, 5.719, 19.918], [2.494, 0.497, 25.567], [2.009, 7.398, 17.998], [0.851, 0.449, 21.916], [0.735, 9.28, 19.921], [7.416, 2.25, 23.754], [3.639, 5.748, 25.142], [3.64, 9.247, 25.141], [6.304, 4.0, 24.042], [8.821, 0.717, 21.483], [9.976, 5.659, 21.458], [9.967, 9.394, 21.464], [2.166, 9.248, 23.752], [6.385, 2.259, 19.987], [5.94, 7.494, 21.865], [3.25, 5.7, 19.804], [8.737, 3.992, 21.946], [0.836, 4.048, 21.867], [3.383, 2.201, 19.698], [6.068, 4.007, 21.95], [8.436, 9.002, 20.308], [4.78, 2.209, 21.36], [1.053, 0.498, 24.041], [8.89, 2.249, 25.142], [10.185, 4.004, 25.511], [10.139, 2.256, 23.557], [8.468, 5.907, 20.239], [7.745, 7.498, 25.566], [1.054, 7.499, 24.039], [8.89, 9.248, 25.141], [2.494, 7.497, 25.565], [10.138, 9.258, 23.555], [10.138, 5.757, 23.556], [4.751, 9.196, 21.333], [0.454, 7.51, 21.823], [0.866, 2.177, 20.146], [2.029, 7.475, 20.016], [2.166, 5.747, 23.752], [2.108, 0.459, 20.197], [6.304, 7.498, 24.041], [6.109, 0.443, 21.888], [6.303, 0.498, 24.04], [3.598, 3.922, 21.575], [7.417, 5.748, 23.755], [10.185, 7.504, 25.512], [3.441, 7.512, 21.516], [3.639, 2.248, 25.143], [4.889, 2.254, 23.558], [4.934, 4.003, 25.514], [4.935, 0.5, 25.513], [4.888, 5.757, 23.557], [3.253, 2.268, 17.301], [7.367, 2.08, 16.677], [1.471, 7.109, 14.52], [3.239, 9.266, 19.714], [3.147, 9.219, 17.247], [1.013, 9.019, 12.386], [4.962, 2.372, 14.043], [0.156, 5.702, 17.491], [4.277, 5.608, 17.433], [6.115, 8.612, 15.834], [10.242, 6.568, 12.716], [1.324, 0.722, 18.046], [8.668, 0.755, 18.494], [7.183, 7.417, 18.936], [9.9, 9.236, 17.779], [5.872, 9.574, 19.668], [8.405, 4.893, 13.749], [0.611, 1.052, 15.146]]}, "structure_after_r2SCAN": {"cell_angstrom": [10.5, 10.5, 31.0], "elements": "O Si O Si O O O Si Si Si Si O O O O O O O Si O O O O O O O O Si Si O O O Si Si Si Si O O O O O Si O Si Si O O Si O O O Si Si Si O O Si O O O O O O O O O O Si Si O O Si O O O Hf Hf O O O O Hf Hf O O Hf O O O Hf Hf O Hf O O O O O O Hf Hf Hf O Hf Hf O O O O O O O O O Hf Hf Hf O O O O Hf Hf O O O Hf O O Hf O Hf Hf O Hf O O O O Hf O O O O Tl Tl Tl O Tl O Tl Tl Tl Tl O O O Tl Tl O Tl Tl", "tags": "000111001000100001110011001000101100001100001110000111111100111110111110122111221122221221111121112222111211111111122221222222111121212122122222111111111111111111", "positions_angstrom": [[5.39, 8.342, 6.064], [2.246, 3.444, 6.148], [2.34, 6.485, 8.132], [2.476, 9.092, 11.643], [9.127, 5.14, 10.901], [6.276, 9.393, 12.868], [1.194, 2.421, 5.43], [0.856, 8.887, 6.647], [8.944, 4.052, 9.722], [4.861, 2.137, 6.763], [2.404, 6.354, 6.503], [0.125, 1.775, 7.756], [9.656, 9.479, 10.566], [1.341, 10.381, 6.209], [5.27, 7.155, 8.38], [6.27, 3.005, 6.775], [5.158, 4.375, 8.623], [3.47, 3.676, 10.368], [1.697, 1.417, 11.443], [5.556, 6.827, 12.781], [3.773, 2.955, 5.856], [7.704, 4.504, 8.658], [7.212, 0.203, 14.93], [3.701, 4.854, 12.731], [3.962, 6.274, 6.134], [1.108, 8.76, 8.244], [2.494, 8.173, 10.312], [6.443, 4.4, 7.627], [5.823, 9.786, 6.678], [7.312, 9.922, 6.089], [7.328, 0.239, 10.345], [1.628, 7.661, 5.908], [4.734, 5.712, 13.733], [7.18, 1.734, 10.924], [0.986, 2.712, 8.736], [5.941, 8.342, 9.235], [6.418, 5.698, 6.635], [5.719, 9.681, 8.307], [2.738, 0.179, 11.428], [8.917, 9.89, 13.054], [4.353, 1.982, 8.314], [0.433, 1.247, 6.252], [5.031, 0.62, 6.204], [8.786, 10.09, 6.642], [10.169, 9.907, 12.036], [5.248, 8.442, 10.661], [3.657, 8.628, 12.654], [1.553, 7.498, 9.146], [9.752, 8.802, 6.379], [9.444, 0.815, 5.79], [1.853, 4.984, 5.813], [2.702, 4.114, 11.734], [0.044, 5.93, 11.317], [5.224, 8.314, 12.267], [0.249, 0.939, 12.011], [2.22, 2.656, 12.35], [7.403, 10.487, 13.379], [5.791, 2.454, 10.493], [0.121, 3.906, 9.383], [8.699, 10.322, 8.257], [7.554, 8.263, 9.471], [5.838, 4.657, 14.235], [3.875, 6.497, 14.824], [0.345, 6.799, 9.944], [1.576, 1.806, 9.897], [2.088, 3.343, 7.747], [1.389, 4.977, 11.45], [8.339, 9.677, 9.664], [4.669, 3.09, 9.482], [8.414, 2.656, 10.397], [7.214, 1.43, 12.539], [5.295, 6.881, 6.778], [9.629, 2.348, 16.344], [7.469, 0.389, 25.556], [7.141, 9.139, 23.742], [4.44, 5.676, 21.372], [7.096, 0.228, 20.072], [5.624, 5.277, 19.751], [9.91, 0.394, 25.505], [4.613, 9.146, 23.546], [3.334, 0.399, 21.587], [1.852, 3.892, 20.168], [0.779, 3.889, 24.031], [2.218, 3.888, 25.557], [4.66, 7.394, 25.504], [8.615, 5.639, 25.131], [1.189, 3.58, 18.148], [7.469, 3.889, 25.56], [1.892, 2.139, 23.743], [9.63, 2.288, 21.505], [7.118, 4.026, 20.368], [8.84, 3.064, 19.565], [10.117, 2.081, 18.244], [0.497, 5.617, 19.895], [2.219, 0.388, 25.557], [1.832, 7.3, 17.998], [0.589, 0.333, 21.902], [0.486, 9.18, 19.902], [7.141, 2.141, 23.744], [3.364, 5.639, 25.132], [3.365, 9.138, 25.131], [6.029, 3.891, 24.032], [8.563, 0.609, 21.458], [9.706, 5.555, 21.442], [9.71, 9.292, 21.45], [1.891, 9.139, 23.743], [6.128, 2.152, 19.974], [5.681, 7.385, 21.842], [2.992, 5.591, 19.817], [8.459, 3.882, 21.933], [0.56, 3.943, 21.851], [3.131, 2.1, 19.699], [5.802, 3.907, 21.928], [8.209, 8.911, 20.24], [4.529, 2.107, 21.356], [0.778, 0.389, 24.032], [8.615, 2.14, 25.133], [9.91, 3.895, 25.501], [9.864, 2.146, 23.547], [8.198, 5.814, 20.233], [7.47, 7.389, 25.556], [0.779, 7.39, 24.029], [8.614, 9.139, 25.132], [2.219, 7.388, 25.555], [9.863, 9.148, 23.545], [9.863, 5.648, 23.546], [4.501, 9.092, 21.331], [0.192, 7.404, 21.795], [0.61, 2.064, 20.147], [1.764, 7.369, 20.037], [1.891, 5.638, 23.742], [1.855, 0.359, 20.207], [6.029, 7.389, 24.031], [5.853, 0.333, 21.865], [6.028, 0.389, 24.03], [3.328, 3.809, 21.581], [7.142, 5.638, 23.745], [9.91, 7.394, 25.502], [3.169, 7.408, 21.517], [3.364, 2.138, 25.133], [4.614, 2.145, 23.548], [4.659, 3.893, 25.504], [4.66, 0.391, 25.503], [4.613, 5.648, 23.547], [3.052, 2.2, 17.327], [7.233, 2.041, 16.661], [1.486, 7.203, 14.634], [2.994, 9.162, 19.73], [3.094, 9.11, 17.35], [1.003, 9.019, 12.377], [4.959, 2.442, 14.218], [0.024, 5.603, 17.444], [4.013, 5.559, 17.509], [6.035, 8.555, 15.795], [10.247, 6.581, 12.721], [1.095, 0.629, 18.031], [8.418, 0.682, 18.459], [6.923, 7.301, 18.899], [9.644, 9.14, 17.783], [5.619, 9.461, 19.658], [8.409, 4.965, 13.825], [0.516, 0.88, 15.26]]}, "run_times": ["melt and quench of 2 cells with the learned potential PET-MAD, 64 runs (162 atoms): 2,665 to 5,609 s each on 4 vCPUs (AMD EPYC, Intel Xeon).", "r²SCAN relaxation, 119 runs (162 atoms): 107 to 829 s each on 16 vCPUs (AMD EPYC, Intel Xeon).", "HSE06 single point, 4 runs (162 atoms): 426 to 900 s each on 16 vCPUs (AMD EPYC, Intel Xeon)."]}